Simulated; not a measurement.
{"formula": "Y6FeSi2S14", "space_group": "P3", "property": "magnetic ground state among collinear orders", "method": {"name": "r²SCAN", "program": "dft", "known_error": "On insulators without a U in our tests, it told rightly whether a magnet has a net moment or is an antiferromagnet in 124 of 135, missed measured ordered moments by 0.4 μB on average, and gave an order to 9 of 22 that really have none. Its competing phases and elements may have used one too. Put on one zero, their energies agreed within 0.13 meV per atom in nine of ten, but about one magnetic run in fifty ended in another state."}, "notes": ["The moments are spins alone, and a site's is that within a sphere whose radius is about 0.4 of its atom's shortest bond.", "A label such as S3 counts that element's sites, in the structure's order."], "caution": "Some of these results are doubtful; see the notes after them.", "structure": {"cell": {"a": 9.82, "c": 5.695}, "sites": [["Y", "3d", 0.1311, 0.358, 0], ["Y", "3d", 0.356, 0.2253, 0.4982], ["Fe", "1a", 0, 0, 0.7859], ["Si", "1b", "1/3", "2/3", 0.4159], ["Si", "1c", "2/3", "1/3", 0.9094], ["S", "1b", "1/3", "2/3", 0.7841], ["S", "1c", "2/3", "1/3", 0.278], ["S", "3d", 0.0927, 0.2463, 0.5449], ["S", "3d", 0.1057, 0.5832, 0.2678], ["S", "3d", 0.2478, 0.1568, 0.0244], ["S", "3d", 0.5233, 0.1057, 0.7617]], "relaxed_in": "r²SCAN", "starting_structure": "a calculated one from the Materials Project"}, "values": {"magnetic_order": "antiferromagnetic", "kind_of_order_is_decided_in_this_method": false, "net_moment_μB_per_formula_unit": 0.0, "site_moments_μB": {"Fe": [3.41, -3.41], "S3": [0.05, -0.05], "S5": [0.05, -0.05]}, "list_of_orders_from_another_structure_or_filling": [{"order": "the ground state's order (spins opposed in all of the Fe–Fe pairs at 5.70 Å, all at 9.78 Å and all at 9.82 Å)", "energy_meV_per_magnetic_atom": -0.9}, {"order": "spins opposed in all of the Fe–Fe pairs at 5.70 Å, all at 9.78 Å and none at 9.82 Å", "energy_meV_per_magnetic_atom": -0.9}, {"order": "spins opposed in all of the Fe–Fe pairs at 5.70 Å, none at 9.78 Å and none at 9.82 Å", "energy_meV_per_magnetic_atom": -0.7}, {"order": "spins opposed in none of the Fe–Fe pairs at 5.70 Å, all at 9.78 Å and none at 9.82 Å", "energy_meV_per_magnetic_atom": -0.3}, {"order": "parallel spins", "energy_meV_per_magnetic_atom": 0}]}, "ground_state": {"method": "r²SCAN", "program": "dft", "energy_above_hull_meV_per_atom": 0}, "notes_on_the_results": {"notes": ["By their coarse meshes of k-points, the list's energies can be several meV off.", "The runs in the list of orders had another structure, spin state or filling of the orbitals than the ground state, so their energies don't measure the coupling of its spins.", "The lowest orders that were compared lie within 1 meV per magnetic atom of each other, so in this method the crystal would order only below about 10 K, if at all, unless other pairs of spins couple more strongly.", "The magnetic order is undecided, since the lowest states are too close to rank with confidence. One of them has a net moment of 4.0 μB per formula unit, and the values are for another. Spins are opposed in all of the Fe–Fe pairs at 5.70 Å. The spins form alternating (011) layers, 4.7 Å apart.", "This is the lowest state found from 13 collinear starts. The list's distances and energies, per Fe, are from rougher runs with fewer k-points, on one structure close to the final one. With the two compared states relaxed and with the full k-points, this state lies 0.9 meV per Fe below parallel spins. In the rougher runs, an opposed order at −0.9 meV per Fe has a gap in r²SCAN that is 0.22 eV wider than parallel spins'. The list leaves out further states, from −0.2 up.", "Parallel spins gain 200 meV per Fe on leaving the crystal's symmetry, under which the electrons share a degenerate level's orbitals equally. That comes from filling some of those orbitals rather than others, together with the distortion, and mostly from the filling if the atoms hardly move. The comparison of the orders allows for it.", "A distortion to a lower symmetry strains the crystal by up to 0.4% and shifts atoms by up to 0.04 Å, which is averaged out in the structure that is given. Before that averaging, Fe has 6 S at 2.49 to 2.56 Å.", "Without a U, the gap in r²SCAN of a compound with moments on an open d shell can be several times too narrow."]}}